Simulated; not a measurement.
{"fragment": "N(CH3)2", "formula": "C2H6N", "face": "tetragonal MoSi₂(112)", "about": "Part of a network of reactions for the thermal atomic layer deposition of MoSi2 on itself. The slab was cut from the crystal at rev-vdW-DF2's lattice (a = 3.215, c = 7.867 Å), and is 8.3 Å thick, with its lowest 57% of atoms held and Si outermost. In rev-vdW-DF2 it had the lowest surface energy of 19 endings of 9 low-index faces that aren't polar, each in its smallest cell, at chemical potentials midway between those of the film's equilibria with its two neighbouring solids. In rev-vdW-DF2's tests of this slab with Cl, CO and an adatom, a finer k-mesh than the energies' moved an energy of adsorption by up to 0.02 eV (1.8%), a wider cell (where the site was the same) by 0.03 eV (2.3%), and more held layers by 0.09 eV (7.4%), where the percentages are of those energies' mean size. Its outer atoms shift off their symmetric places, in patterns that lie within 0.02 eV a cell of one another. The film is taken to be this form of the crystal, though it may grow in another, or be amorphous.", "method": "Plane-wave PAW DFT. rev-vdW-DF2 made the structures and vibrations, from starts that learned potentials proposed, and r²SCAN+rVV10, optB88-vdW and RPBE are single points on those structures. optB88-vdW is close kin to rev-vdW-DF2, so their agreement shows little, and RPBE has no dispersion, so it binds large fragments too weakly. A star marks what is adsorbed. Each fragment is alone in its cell on a clean face, where a film that grows is crowded and rough. Energies are electronic, with no zero-point energy unless they say so. The slab is Mo24Si60, with its lowest 48 atoms held, in a cell of 1.24 nm² by 25 Å, with a dipole correction. Its k-mesh is 2×2 shifted for structures and 3×3 for energies, which are extrapolated from a Gaussian smearing of 0.2 eV. Each energy had a search for lower electronic states. rev-vdW-DF2's also tested for a magnet, and the other methods have spin only where it found one. Free molecules and solids were relaxed in rev-vdW-DF2 too, in cells and meshes of their own, and each method has one cutoff for them and the slab. Atoms count as bonded within 1.22 times the sum of their covalent radii plus 0.1 Å, and hollows of different stacking aren't told apart. Wavenumbers are with the slab held still, so by the reduced mass the stretch of a bond to one of its atoms is too low, by up to about half where that atom is much the lighter.", "search": "The learned potential PET-MAD relaxed 112 starts, which were made by docking it at random sites. It then tried 64 changes to the lowest. Another learned potential relaxed 144 more starts. DFT relaxed 5 of the proposed structures.", "known_errors": ["Against 9 binding energies of H, O and small molecules on Ru, Rh and Ir, derived from measurements, the mean absolute error was 0.33 eV (29% of the mean size) in rev-vdW-DF2, 0.49 (43%) in r²SCAN+rVV10, 0.33 (29%) in optB88-vdW and 0.29 (25%) in RPBE. In rev-vdW-DF2, all of them were too strong. RPBE's error is mostly that of NH₃ and two alkanes, which it binds too weakly or not at all. In rev-vdW-DF2, 7 differences between them of over 0.2 eV (0.61 on average) were 25% off, and 100% had the right sign. So rev-vdW-DF2 missed our pass mark (0.2 eV and 25%, with differences under 50% off and 85% right in sign). Trends between faces are barely tested. No measured case had a halogen, a precursor or a large ligand, or was on Mo or a compound.", "A random 75 early fragments were searched again, about three times as hard and from another seed. In rev-vdW-DF2 that found a state over 0.1 eV lower (3% of a mean formation energy) in 6 of them, by at most 0.8 eV. The larger ones among them had had about 50 to 65 starts on PET-MAD, where later ones have 112."], "first_starts_that_became_something_else_on_PET-MAD": {"CH3NCH2* + H*": 4}, "formation_energy_eV": {"reaction": "2 CH4(g) + NH3(g) → N(CH3)2* + 2.5 H2(g)", "rev-vdW-DF2": 0.63, "r²SCAN+rVV10": 0.79, "optB88-vdW": 0.54, "RPBE": 1.52, "range": "0.98 eV, 113% of their mean size (0.25 eV without RPBE)", "signs": "agree"}, "in_rev-vdW-DF2": {"bonded": "N to 1 Si", "bonds_to_the_slab_Å": {"N5–Si(s)": [1.73]}, "own_bonds_Å": {"C1–H2": 1.11, "C1–H3": 1.1, "C1–H4": 1.11, "C1–N5": 1.45, "N5–C6": 1.45, "C6–H7": 1.11, "C6–H8": 1.11, "C6–H9": 1.1}, "bader_charge_e": -0.73, "bader_charges_e": {"C1": 0.35, "H2": -0.0, "H3": 0.01, "H4": -0.0, "N5": -1.44, "C6": 0.34, "H7": -0.0, "H8": -0.0, "H9": 0.02}, "work_function_eV": {"clean": 4.58, "with_it": 4.23}, "largest_move_of_a_slab_atom_Å": 0.19, "structure_Å": "C1 0.00 0.00 2.70; H2 0.68 -0.53 3.40; H3 0.60 0.65 2.06; H4 -0.68 0.64 3.30; N5 -0.75 -0.95 1.90; C6 -1.58 -1.84 2.70; H7 -0.96 -2.43 3.40; H8 -2.32 -1.27 3.29; H9 -2.13 -2.54 2.05; Si(s) -0.69 -0.97 0.17"}, "run_times": ["a search for a fragment's poses with the learned potential PET-MAD (93 atoms): 737 s on 16 vCPUs (AMD EPYC).", "relaxations with a learned potential, and not DFT (93 atoms): 25 s on one shared H100.", "rev-vdW-DF2 relaxation of a slab, 6 runs (84 to 93 atoms): 23 to 381 s each on 16 vCPUs (AMD EPYC).", "rev-vdW-DF2 single point on a slab, with a search for lower electronic states, 3 runs (84 to 93 atoms): 16 to 327 s each on 16 vCPUs (AMD EPYC).", "r²SCAN+rVV10 single point on a slab, with a search for lower electronic states, 2 runs (84 to 93 atoms): 92 to 190 s each on 16 vCPUs (AMD EPYC).", "optB88-vdW single point on a slab, with a search for lower electronic states, 2 runs (84 to 93 atoms): 29 to 63 s each on 16 vCPUs (AMD EPYC).", "RPBE single point on a slab, with a search for lower electronic states, 2 runs (84 to 93 atoms): 41 to 46 s each on 16 vCPUs (AMD EPYC).", "rev-vdW-DF2 force constants of an adsorbate by finite differences in the DFT code, 2 runs (93 atoms): 393 to 561 s each on 16 vCPUs (AMD EPYC)."]}